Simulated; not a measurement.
{"reaction": "ZnClBr → ZnCl + Br", "what": "Loss of Br from bromochlorozinc as a radical, in the gas", "about": "Each species is calculated as one uncharged molecule in vacuum, in its lowest form found, whatever its form in a real solid, liquid or vapour. Molecules are chosen to fill series, and some have never been made.", "series": ["Loss of Br from MClBr as a radical, in the gas", "Loss of X from ZnClX as a radical, in the gas", "Loss of Br from ZnBrZ as a radical, in the gas"], "method": {"program": "The DFT code, in Gaussian basis sets, with all electrons and scalar relativity (X2C).", "structures": "Shapes, conformers and spins were searched with the learned potential OrbMol-v2. The lowest few of each spin were then relaxed in PBE0-D3(BJ), which also gave the harmonic vibrations. That used x2c-TZVPPall on C and H, and the energies' basis on other atoms.", "energies": "Single points on those structures, each with a search for lower electronic states, in x2c-TZVPPall (quadruple zeta from K on) with added diffuse functions, and with no counterpoise correction. Open shells are unrestricted, and so is a singlet where that lowers it. Each species has the spin that is lowest in ωB97M-V, which is the main method. ωB97M(2) is a double hybrid.", "CCSD(T)": "On restricted Hartree–Fock orbitals, in x2c-TZVPPall, plus MP2's change on going to x2c-QZVPPall with added diffuse functions. Hf to Hg instead have cc-pwCVTZ-PP and cc-pwCVQZ-PP, with core potentials. The valence is correlated, with any shells just under it, and the rest is frozen. It isn't extrapolated to a complete basis.", "thermal_terms": "An ideal gas at 1 bar, of rigid rotors with PBE0-D3(BJ)'s unscaled harmonic vibrations. The entropy of modes under about 100 cm⁻¹ is damped by Grimme's formula. Only one conformer counts, so entropies and free energies of floppy molecules are rough. All the methods share these terms, and the spin–orbit shift.", "charges_and_bond_orders": "Intrinsic charges and spin populations come from the DFT code's own form of intrinsic atomic orbitals, and bond orders are Wiberg–Mayer indices in similar orbitals.", "spin_orbit_coupling": "Only degenerate radicals' first-order lowering is counted, from their PBE0 orbitals, or for a free atom from the DFT code's built-in PBE atom."}, "check_against_measurements": "On 36 measured main-group bond enthalpies (nearly all to H, halogens or alkyls, and none of them to Ga or In), ωB97M-V is off by a mean of 10 kJ/mol (3.1%), and passes the marks that were set beforehand. Its changes between like molecules are 18% off, and 40 of the 40 clear ones have the right sign. The other methods' mean errors are PBE0-D3(BJ) 4.7% on 39, r²SCAN-D4 5.4% on 39, ωB97M(2) 3.3%, CCSD(T) 3.3% on 38. Cases that the two ωB97M functionals were probably fitted to don't count for those.", "check_of_the_search": "Of 139 random reactions that were searched again, with 2.5 times the effort and other random starts, 0 of 263 species and 2 of 32 saddles came out over 4 kJ/mol lower. The largest fall in a barrier was 41 kJ/mol (13%). The reaction enthalpies moved by a mean of 0.1 kJ/mol (0.04%). That leaves out 1 whose repeat hadn't ended.", "products_less_reactants": {"enthalpy_at_298_K_kJ_per_mol": {"ωB97M-V": 369.2, "PBE0-D3(BJ)": 370.1, "r²SCAN-D4": 374.2, "ωB97M(2)": 378.6, "CCSD(T)": 383.5}, "agreement": "The 5 values agree on its sign. They span 14 kJ/mol, or 4% of ωB97M-V's.", "its_parts_kJ_per_mol": {"ωB97M-V electronic energy": 386.7, "spin–orbit shift": -15.4, "PBE0-D3(BJ) zero-point energy": -3.4, "heating to 298 K": 1.4}, "PBE0-D3(BJ)_entropy_at_298_K_J_per_mol_K": 129, "ωB97M-V_Gibbs_energy_at_1_bar_kJ_per_mol": {"298 K": 331, "500 K": 304, "700 K": 277}, "D3(BJ)_dispersion's_part_of_PBE0's_value_kJ_per_mol": 3.6}, "the_broken_bond_in_PBE0-D3(BJ)": {"ligand": "Br", "distances_Å": {"Zn–Br": 2.198}, "bond_order": 0.56, "relaxed_force_constant_N_per_m": 234, "ligand's_intrinsic_charge_e": -0.63, "ligand's_Bader_charge_e": -0.48, "electronic_energy_to_part_the_unrelaxed_fragments_kJ_per_mol": 390, "their_relaxation_afterwards_kJ_per_mol": {"the rest": -3, "the ligand": 0}}, "ceilings_on_the_rate": {"method": "A rough ceiling, as no path was searched: the equilibrium constant, times the rate at which the two products would rejoin if every collision of hard spheres 5 Å across did so, and at most kT/h. A barrier to rejoining, a change of spin or the need to line up makes the real rate lower, perhaps by powers of ten. It's the forward rate alone, in the high-pressure limit, so a small molecule at a reactor's pressure can be far slower, and a surface far faster. The rates aren't checked against measurements, and an error of 10 kJ/mol changes one 8-fold at 300 °C. The methods share their entropies, whose error can be tenfold too, and isn't in the spread.", "200 °C": {"log10_of_the_rate_per_s": {"ωB97M-V": -24.2, "PBE0-D3(BJ)": -24.3, "r²SCAN-D4": -24.7, "ωB97M(2)": -25.2, "CCSD(T)": -25.7}, "spread_across_methods_in_powers_of_ten": 1.6, "in_ωB97M-V": {"set_by": "the products' parting", "ΔH_kJ_per_mol": 369, "log10_of_the_prefactor_of_exp(−ΔH/RT)_per_s": 16.5}}, "300 °C": {"log10_of_the_rate_per_s": {"ωB97M-V": -17.1, "PBE0-D3(BJ)": -17.1, "r²SCAN-D4": -17.5, "ωB97M(2)": -17.9, "CCSD(T)": -18.4}, "spread_across_methods_in_powers_of_ten": 1.3, "in_ωB97M-V": {"set_by": "the products' parting", "ΔH_kJ_per_mol": 368, "log10_of_the_prefactor_of_exp(−ΔH/RT)_per_s": 16.5}}, "400 °C": {"log10_of_the_rate_per_s": {"ωB97M-V": -12.1, "PBE0-D3(BJ)": -12.1, "r²SCAN-D4": -12.5, "ωB97M(2)": -12.8, "CCSD(T)": -13.2}, "spread_across_methods_in_powers_of_ten": 1.1, "in_ωB97M-V": {"set_by": "the products' parting", "ΔH_kJ_per_mol": 368, "log10_of_the_prefactor_of_exp(−ΔH/RT)_per_s": 16.5}}}, "species": [{"species": "ZnClBr", "name": "bromochlorozinc", "formula": "BrClZn", "spin": "singlet", "starts_relaxed": {"by the learned potential": 8, "by DFT, until clearly higher": 3}, "in_PBE0-D3(BJ)": {"bonds_to_the_centre": [{"ligand": "Cl", "count": 1, "distances_Å": {"Zn–Cl": 2.071}, "bond_order": 0.5, "relaxed_force_constant_N_per_m": 268, "ligand's_intrinsic_charge_e": -0.68}, {"ligand": "Br", "count": 1, "distances_Å": {"Zn–Br": 2.198}, "bond_order": 0.56, "relaxed_force_constant_N_per_m": 234, "ligand's_intrinsic_charge_e": -0.63}], "angles_degrees": {"Br–Zn–Cl": [180]}, "centre's_charge_e": {"intrinsic": 1.3, "Bader": 1.04}, "dipole_moment_D": 0.35, "highest_filled_level_eV": -8.74, "orbital_gap_eV": 6.99, "zero_point_energy_kJ_per_mol": 5.7, "entropy_at_298_K_J_per_mol_K": 290, "strongest_harmonic_infrared_bands_[cm⁻¹,km/mol]": [[277, 2], [480, 66]], "atoms_Å": "Zn 0.000 0.000 0.000; Cl 1.937 -0.175 0.712; Br -2.056 0.188 -0.754"}}, {"species": "ZnCl", "name": "zinc monochloride", "formula": "ClZn", "spin": "doublet", "⟨S²⟩_in_ωB97M-V": 0.753, "starts_relaxed": {"by the learned potential": 8, "by DFT, until clearly higher": 1}, "in_PBE0-D3(BJ)": {"bonds_to_the_centre": [{"ligand": "Cl", "count": 1, "distances_Å": {"Zn–Cl": 2.141}, "bond_order": 0.5, "relaxed_force_constant_N_per_m": 191, "ligand's_intrinsic_charge_e": -0.76}], "centre's_charge_e": {"intrinsic": 0.76, "Bader": 0.58}, "centre's_intrinsic_spin_population": 0.76, "dipole_moment_D": 2.68, "highest_filled_level_eV": -6.67, "orbital_gap_eV": 3.07, "zero_point_energy_kJ_per_mol": 2.2, "entropy_at_298_K_J_per_mol_K": 244, "strongest_harmonic_infrared_bands_[cm⁻¹,km/mol]": [[376, 42]], "atoms_Å": "Zn 0.000 0.000 0.000; Cl 0.016 0.738 2.009"}}, {"species": "Br", "name": "bromine atom", "formula": "Br", "smiles": "[Br]", "spin": "doublet", "⟨S²⟩_in_ωB97M-V": 0.752}], "run_times": ["search over shapes, conformers and spins, with the learned potential OrbMol-v2, 2 runs (2 to 3 atoms): 11 to 15 s each on 4 vCPUs (AMD EPYC).", "PBE0-D3(BJ) relaxations and vibrations, in the DFT code, 3 runs (1 to 3 atoms): 7 to 131 s each on 4 vCPUs (AMD EPYC, Intel Xeon).", "single points in four functionals, with PBE0's charges and bond orders, in the DFT code, 3 runs (1 to 3 atoms): 10 to 38 s each on 4 vCPUs (AMD EPYC, Intel Xeon).", "CCSD(T) in a triple-zeta basis, and MP2 in a quadruple-zeta one, in the DFT code (3 atoms): 15 s on 8 vCPUs (AMD EPYC).", "CCSD(T) in a triple-zeta basis, and MP2 in a quadruple-zeta one, in the DFT code, 2 runs (1 to 2 atoms): 4 to 9 s each on 4 vCPUs (AMD EPYC).", "PBE0-D3(BJ) single points of the two unrelaxed fragments, in the DFT code (2 atoms): 5 s on 4 vCPUs (AMD EPYC)."]}